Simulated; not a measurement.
{"property": "XPS core-level shifts at a defect", "host": "monoclinic HfO₂", "formula": "HfO2", "space_group": "P2_1/c", "defect": "S on a site of O next to Sn on a site of Hf", "symbol": "S_O–Sn_Hf(-2)", "charge": -2, "series": ["Core-level shifts of Sn in monoclinic HfO₂", "Core-level shifts of S in monoclinic HfO₂", "Core-level shifts of the host's atoms around a guest on a site of O next to Sn on a site of Hf in monoclinic HfO₂"], "method": "Every value is calculated by DFT, and not measured, in the plane-wave PAW program VASP 6.6.1. The cell has 144 sites, on a lattice from r²SCAN in our DFT code, with one mean-value k-point, a cutoff of 410 eV and the PAW files Hf_sv_GW, O, S_GW and Sn_d. The start is the lowest state of this charge in an earlier search of many sites, shapes and spins, in r²SCAN and HSE06. Its relaxation is in the meta-GGA r²SCAN, as a closed shell. That state's bonds, charges and core levels are used to choose at most three atoms, within 5.5 Å of the defect. On that structure, r²SCAN, the screened hybrid HSE06 and the GGA PBEsol give each one's binding energy as the difference of two total energies (ΔSCF), without and with a whole core hole. Its electron leaves the cell, the valence electrons relax, and the atoms and the other core electrons are held. The hole has no spin, and there is no spin–orbit coupling. Such an energy holds a constant of the PAW file, so only its shift is given, from a reference in the same supercell. Our own code aligns each cell with the perfect one by its far atoms' core levels, and takes out the potential of a charged defect's images, as Kumagai and Oba's point charges (Phys. Rev. B 89, 195205) in the crystal's calculated static permittivity. Bader charges are from critic2, with the smooth valence density summed in the whole density's basins, so they can differ from all-electron ones. The warm-ups start from neutral atoms' density, which in a charged cell draws a harmless warning from VASP's mixer (BRMIX).", "definitions": "A positive shift is to a higher binding energy. It's that between two peaks of one sample, with one Fermi level, in the limit of few defects. A defect that moves the Fermi level also moves all the peaks together, which isn't counted. A charged defect's own potential is counted, with no screening by free carriers or by a nearby defect of the other sign. The initial-state part is from the Kohn–Sham core level in the ground state, and the screening part is the rest, which is negative where the electrons screen the hole better than at the reference. The final state is the one that an SCF with a closed shell reached, and there are no satellites, widths or intensities. Few atoms lie beside a dilute defect, so a shift doesn't show that its peak could be seen. A small v is a vacancy.", "lab_check": "This method missed its lab check, whose mark was a mean miss of 25%. On 36 shifts of a host's atom with one or two known bonds changed, r²SCAN's mean miss was 0.63 eV, or 56% of the measured shifts' mean size (59% in HSE06 and 52% in PBEsol). Of the 34 that were measured at 0.3 eV or more, it gave 33 the right sign and 1 almost no shift, but it gave the smaller shift of Si–H in silicon the wrong sign. All are lines of O, C, Si, Ge or As, so no metal's line was checked, and none was measured at a lone defect in a bulk crystal. They are of the same bond at a surface, at an interface or in a film, where its strain, screening and charge differ. Our shift was too large in 13 of the 14 where our defect was charged (mostly O–H), and too small in 15 of the 22 where it was neutral. On 6 shifts between two forms of a guest, mostly in heavily doped or implanted samples, r²SCAN's mean miss was 2.55 eV (89%), with every sign right. Most of that miss is from two shifts in SiO₂ between forms of opposite charge, which it made about 2.5 times too large.", "known_error": "In our tests in r²SCAN, a cell about twice as large moved 35 shifts at 16 charged defects by a mean 0.02 eV (1.5% of their mean size) and at most 0.08, and 12 shifts at 6 neutral ones by a mean 0.04 eV (6%) and at most 0.15, at a deep defect in silicon. A cutoff of 600 eV with harder PAW files for the light elements moved 20 shifts by a mean 0.01 eV (0.7%). Like atoms' core levels in the perfect cells differ by up to 0.04 eV, and mostly by under 0.01, so a shift of under 0.1 eV means little. Searching 61 defects again, with three times the random moves, found a lower state at 7 of their 183 stable charges (4%).", "notes": ["A list of an atom's neighbours stops at twelve or fourteen, and may skip mere contacts, so more atoms can lie within its range of lengths.", "In our tests on a few gas molecules, the frozen core of this PAW file for S made S 2p shifts about 6% larger than all-electron ΔSCF's in PySCF.", "In our tests on a few gas molecules, this PAW file for Hf, with its frozen core, made Hf 4f shifts from the HfO₂ molecule's line about 0.3 eV (19%) larger than all-electron ΔSCF's in PySCF."], "lines": [{"line": "Sn 3d", "atom": "Sn1", "which": "the defect's own Sn", "neighbours_in_r²SCAN": "6 O at 2.15 to 2.69 Å and 1 S at 2.65 Å", "Bader_charge_in_r²SCAN_e": 1.49, "against": "the line of Sn_Hf(0) in the same crystal", "shift_eV": {"r²SCAN": -2.28, "HSE06": -2.35, "PBEsol": -2.08}, "agreement_between_methods": "The three methods agree on the sign. They span 0.27 eV, or 12% of their mean size.", "parts_in_r²SCAN_eV": {"initial_state": -1.98, "screening": -0.3}, "alignment_and_images_included_in_r²SCAN_eV": -0.27, "reference_sites_in_r²SCAN": [{"neighbours": "7 O at 2.04 to 2.39 Å", "Bader_charge_e": 2.56}]}, {"line": "S 2p", "atom": "S2", "which": "the defect's own S", "neighbours_in_r²SCAN": "4 Hf at 2.38 to 3.13 Å, 1 Sn at 2.65 Å and 8 O at 2.65 to 3.04 Å", "Bader_charge_in_r²SCAN_e": -1.14, "against": "the line of S_O(0) in the same crystal", "shift_eV": {"r²SCAN": -0.53, "HSE06": -0.56, "PBEsol": -0.5}, "agreement_between_methods": "The three methods agree on the sign. They span 0.06 eV, or 11% of their mean size.", "parts_in_r²SCAN_eV": {"initial_state": -0.37, "screening": -0.16}, "alignment_and_images_included_in_r²SCAN_eV": -0.32, "reference_sites_in_r²SCAN": [{"neighbours": "5 Hf at 2.37 to 3.18 Å and 8 O at 2.68 to 3.00 Å", "Bader_charge_e": -1.11}]}, {"line": "Hf 4f", "atom": "Hf6", "which": "the Hf whose bonds the defect changes most, or one of several such, which is on or near a site of its own, 2.4 Å from the nearest part of the defect", "neighbours_in_r²SCAN": "6 O at 2.08 to 2.29 Å and 1 S at 2.38 Å", "Bader_charge_in_r²SCAN_e": 2.53, "against": "the line of Hf in the perfect crystal", "shift_eV": {"r²SCAN": -0.8, "HSE06": -0.78, "PBEsol": -0.76}, "agreement_between_methods": "The three methods agree on the sign. They span 0.04 eV, or 5% of their mean size.", "parts_in_r²SCAN_eV": {"initial_state": -0.51, "screening": -0.29}, "alignment_and_images_included_in_r²SCAN_eV": -0.23, "reference_sites_in_r²SCAN": [{"neighbours": "7 O at 2.04 to 2.25 Å", "Bader_charge_e": 2.65}]}], "structure_in_r²SCAN": {"shape": "One Sn lies on a 7-fold site of Hf, with 6 O at 2.15 to 2.69 Å and 1 S at 2.65 Å. One S lies 0.86 Å from a 3-fold site of O, with 3 Hf at 2.38 to 2.89 Å, 1 Sn at 2.65 Å and 8 O at 2.65 to 3.04 Å. Those two atoms are 2.65 Å apart. The site of O that holds S is of kind 2 of 2, which has 3 Hf at 2.04 to 2.14 Å in the perfect crystal.", "largest_force_eV_per_Å": 0.03, "triplet_above_the_closed_shell_at_this_structure_and_k_point_eV": 2.13, "nearest_and_most_shifted_atoms": {"columns": "atom, x, y and z (Å from the defect's middle), Bader charge (e), and initial-state shift (eV; Hf 4f, O 1s, S 2p and Sn 3d) from its own site in the perfect crystal, or for one of the defect's own atoms from its reference", "rows": ["Sn1 -0.156 -0.156 -1.306 +1.49 -1.98", "S2 0.156 0.157 1.306 -1.14 -0.37", "O3 1.729 -1.122 -0.961 -1.30 -0.44", "O4 0.917 1.586 -2.007 -1.29 -0.62", "O5 -1.054 -1.695 -2.865 -1.33 -0.67", "Hf6 -0.927 2.279 1.410 +2.53 -0.51", "Hf7 2.404 -0.620 0.938 +2.52 -0.48", "O8 -1.570 -1.838 -0.019 -1.32 -0.77", "O9 -1.543 1.093 -3.068 -1.34 -0.81", "O10 1.201 -2.270 1.521 -1.29 -0.49", "O11 -2.106 1.276 -0.121 -1.33 -0.91", "O12 -0.188 1.744 3.515 -1.29 -0.55", "Hf13 -1.124 -0.032 3.896 +2.62 -0.32", "O14 -1.827 -1.558 2.563 -1.35 -0.54", "O15 -2.408 1.007 2.412 -1.35 -0.52", "O16 2.874 0.951 2.330 -1.35 -0.30", "O17 -3.356 -1.944 -3.604 -1.29 -0.53"]}, "references": {"S_O(0)": "One S lies 0.70 Å from a 3-fold site of O, with 4 Hf at 2.37 to 3.05 Å and 8 O at 2.68 to 3.00 Å. The site of O that holds S is of kind 2 of 2, which has 3 Hf at 2.04 to 2.14 Å in the perfect crystal.", "Sn_Hf(0)": "One Sn lies on a 7-fold site of Hf, with 7 O at 2.04 to 2.39 Å."}, "primitive_cell_Å": ["5.1136 0.0000 -0.0068", "0.0000 5.1816 0.0000", "-0.8647 0.0000 5.2237"], "supercell_matrix": [[-1, 2, -1], [1, 2, 1], [2, -1, -1]], "nearest_image_Å": 12.4}, "run_times": ["r²SCAN relaxation in VASP, with core levels and a triplet's single point, 3 runs (144 atoms): 564 to 1,025 s each on 16 vCPUs (AMD EPYC, Intel Xeon).", "r²SCAN relaxation of the perfect cell in VASP, with core levels and Bader charges (144 atoms): 341 s on 16 vCPUs (AMD EPYC).", "r²SCAN single point in VASP, and its Bader charges in critic2, 4 runs (144 atoms): 270 to 348 s each on 16 vCPUs (AMD EPYC).", "r²SCAN single points without a core hole and with each, in VASP, from a semilocal warm-up, 5 runs (144 atoms): 305 to 891 s each on 16 vCPUs (AMD EPYC, Intel Xeon).", "HSE06 single point without a core hole, in VASP, from a semilocal warm-up, 4 runs (144 atoms): 1,096 to 2,203 s each on 16 vCPUs (AMD EPYC, Intel Xeon).", "HSE06 single point with a core hole, in VASP, from a semilocal warm-up, 8 runs (144 atoms): 1,199 to 1,761 s each on 16 vCPUs (AMD EPYC, Intel Xeon).", "PBEsol single points without a core hole and with each, in VASP, from a semilocal warm-up, 5 runs (144 atoms): 185 to 549 s each on 16 vCPUs (AMD EPYC, Intel Xeon).", "PBEsol single point without a core hole, in VASP, from a semilocal warm-up (144 atoms): 222 s on 16 vCPUs (AMD EPYC)."]}